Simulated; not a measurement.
{"material": "amorphous SiO₂/largely crystalline HfO₂ with an oxide layer of Mo, at 10.9×10¹⁴ cations/cm²", "family": "thinner and thicker dipole layers between amorphous silica and largely crystalline hafnia", "design": {"dopant": "Mo", "codopant": null, "share": 50, "cations": 12}, "added_cations_1e14_per_cm2": {"Mo": 10.88}, "method": "Learned potentials made this structure. NEP89 quenched the two films, and PET-MAD relaxed them, and then, with every mass set to 25 u, melted the middle of the stack at 5000 K, held it at 3200 K for 4.5 ps, cooled it to 1400 K in 9 ps and then to 100 K, and relaxed it. r²SCAN at 500 eV (PAW, Γ point, dipole correction) then relaxed it for up to 12 steps, towards 0.12 eV/Å. Atoms tagged 0 stayed where the potentials put them, and those tagged 2 moved as one body. The undoped stacks' and crystalline oxides' values were calculated beforehand in the DFT code, with the same PAW files. A threshold shift is the vacuum step of a blank, which is the same stack with a layer of HfO₂, less this stack's. The blank's layer has as many cations as this one. What HSE06 adds to the blank is taken from a blank with eight. No cell was tested for whether bonds still join the silica to the hafnia.", "check_against_measurements": "At this dose the method failed its check. With La, Al and Y, mean shifts from the blank were 0.37 V off, where predicting no shift gives 0.29, though the three came out in the measured order. From the stack with no layer, which wasn't the check's zero, they were 0.20 V off. The measured values were interpolated or scaled from other doses, and the other elements and quantities are unchecked at this one. No measured shift was compared for Mo.", "limits": "There is no silicon channel, gate metal or fixed charge, and the layer was put at the interface by hand. The potentials have no explicit long-range electrostatics. PET-MAD's energies favour large dipoles more than r²SCAN's do, so it probably exaggerates differences between layers. The slab's free faces can set its gap. The melt's height is fixed by an assumed volume for each oxide, which the added thickness mostly repeats.", "note": "This is one small glass. Its step scatters from glass to glass by 0.6 to 1.2 V, depending on the layer, so only the mean of many is a prediction. A state's shares are as the DFT code divides it among the atoms, and another division would give other shares.", "zero_of_the_shifts": "The blank only adds HfO₂ to HfO₂, which should shift nothing, yet its vacuum step lies 0.41 ± 0.05 V from that of the stack with no layer, for an unknown cause. So the zero of these shifts is unsure by about that much, and those from the blank were mostly more negative than the measured ones.", "threshold_shift_of_all_cells_V": {"mean": -0.455, "standard_error": 0.092, "cells": 126, "mean_from_the_stack_with_no_layer": -0.041}, "r2SCAN": {"vacuum_step_hafnia_less_silica_eV": -0.517, "slab_gap_eV": 1.733, "highest_filled_state_shares": {"O": 0.95, "Si": 0.0, "Hf": 0.05, "Mo": 0.0}, "lowest_empty_state_shares": {"O": 0.37, "Si": 0.0, "Hf": 0.0, "Mo": 0.62}, "threshold_shift_V": -1.238, "largest_force_left_eV_per_angstrom": 0.113, "dopants": {"Mo": {"effective_coordination_number": 3.85, "oxygen_bond_angstrom": 1.788, "share_of_its_oxygens_on_Si": 0.14, "share_of_its_oxygens_on_Hf": 0.21}}, "Si_O_Si_bridges": 45, "oxygens_on_one_Si": 6, "O_O_bonds": 0}, "structure_from_the_learned_potentials": {"cell_angstrom": [10.5, 10.5, 33.0], "elements": "O Si O Si O O O O O O Si O Si O O O O Si O Si O O O Si O O Si O O O O Si Si Si O O Si O Si O O O O O O O Si Si Si O Si O Si Si O Si O O O O Si O Si Si O O O O O O Si O O Hf O O Hf Hf Hf Hf O Hf O O Hf O Hf Hf Hf Hf O Hf O O O Hf O O Hf Hf O O O O O O O O O O O Hf Hf O O O O O Hf O Hf Hf O Hf Hf O O O Hf O O O O O O O Hf O O O O O O O Mo O O O Mo O O Mo O Mo O O O O Mo Mo Mo O O O O O O O O O O Mo O Mo O O O O O O Mo O Mo O O Mo O O O O O O", "tags": "011100111010010010100100011001100000111000110001110100000111101111111011211212222112122221111221122112222122121211212221211211122221121111121211111111111111111111111111111111111111111111111111", "positions_angstrom": [[3.092, 1.121, 7.601], [0.875, 9.239, 10.531], [5.312, 5.886, 9.804], [6.049, 8.814, 10.962], [2.183, 6.984, 5.809], [3.866, 6.94, 7.85], [1.696, 2.159, 9.708], [10.256, 8.31, 9.799], [0.356, 9.227, 16.217], [9.058, 6.115, 8.519], [3.362, 7.882, 11.912], [5.565, 9.463, 7.442], [1.804, 0.98, 8.566], [0.23, 5.816, 10.475], [3.583, 2.873, 5.787], [0.832, 9.074, 6.448], [0.022, 10.087, 11.584], [8.568, 6.41, 7.008], [1.75, 10.109, 9.469], [7.041, 9.083, 8.004], [3.903, 4.361, 8.084], [8.301, 6.086, 11.221], [1.005, 6.893, 8.121], [4.42, 4.039, 6.569], [9.868, 6.897, 6.119], [6.673, 7.874, 12.119], [7.161, 1.076, 11.665], [9.535, 0.22, 5.44], [8.294, 2.97, 8.069], [0.262, 2.025, 12.044], [4.487, 8.364, 10.841], [8.001, 0.454, 5.973], [0.483, 0.132, 6.175], [3.167, 1.306, 5.995], [6.786, 10.088, 5.235], [8.024, 4.979, 6.386], [2.916, 4.997, 11.346], [9.186, 3.709, 10.592], [9.586, 5.093, 11.351], [7.524, 7.674, 7.25], [7.779, 2.079, 5.794], [0.487, 0.898, 7.621], [6.895, 8.783, 9.58], [1.758, 3.971, 11.727], [7.997, 10.326, 7.502], [5.934, 3.531, 6.776], [3.774, 6.914, 6.206], [8.043, 3.0, 9.676], [1.653, 2.39, 11.331], [1.937, 8.359, 11.381], [7.532, 3.424, 6.718], [4.209, 3.975, 11.166], [3.947, 5.738, 8.957], [5.308, 9.598, 5.845], [4.627, 8.132, 5.494], [0.841, 7.464, 6.597], [4.285, 0.281, 5.428], [7.801, 1.497, 10.23], [6.152, 10.326, 11.501], [8.412, 0.799, 12.635], [10.03, 0.707, 12.625], [4.343, 5.45, 5.742], [10.363, 6.787, 9.25], [5.655, 4.645, 10.807], [4.626, 0.699, 14.134], [3.26, 6.282, 12.268], [2.914, 1.583, 12.0], [2.679, 5.699, 9.912], [6.161, 2.219, 12.276], [1.712, 0.873, 5.363], [7.218, 6.388, 12.378], [6.639, 3.744, 9.953], [3.76, 3.112, 25.759], [6.581, 8.362, 22.458], [7.724, 0.194, 17.746], [8.961, 8.359, 27.713], [1.385, 8.276, 22.301], [10.258, 3.108, 27.341], [2.346, 8.36, 26.24], [5.01, 3.108, 27.343], [6.481, 10.108, 25.951], [6.62, 1.18, 22.26], [5.324, 2.554, 21.239], [9.01, 6.607, 25.756], [9.225, 10.151, 23.625], [8.96, 1.361, 27.713], [10.257, 6.607, 27.341], [10.259, 10.107, 27.342], [7.594, 1.358, 26.238], [1.316, 4.857, 22.405], [5.145, 8.274, 23.924], [3.958, 3.076, 23.688], [2.641, 1.364, 24.148], [9.01, 10.107, 25.756], [3.712, 8.361, 27.717], [6.755, 4.944, 22.3], [5.155, 1.456, 23.68], [3.711, 4.865, 27.717], [2.345, 4.861, 26.242], [3.987, 6.592, 23.604], [10.419, 8.451, 23.705], [0.902, 4.858, 27.763], [3.711, 1.361, 27.716], [8.961, 4.86, 27.714], [1.232, 6.61, 25.952], [7.888, 6.637, 22.188], [9.011, 3.108, 25.755], [6.154, 8.357, 27.761], [7.873, 4.876, 24.079], [6.483, 3.108, 25.952], [0.129, 3.118, 22.122], [5.009, 10.107, 27.342], [1.363, 1.455, 22.515], [7.147, 2.668, 18.556], [6.153, 1.358, 27.764], [5.862, 6.682, 18.034], [1.232, 3.108, 25.954], [1.232, 10.11, 25.953], [7.596, 4.858, 26.238], [10.457, 10.415, 21.899], [2.344, 1.36, 26.242], [9.306, 6.629, 23.627], [2.623, 8.302, 24.083], [7.594, 8.359, 26.238], [3.971, 10.062, 23.638], [2.623, 4.888, 24.099], [3.28, 6.324, 14.993], [3.76, 10.109, 25.758], [5.008, 6.607, 27.341], [6.481, 6.608, 25.951], [3.761, 6.611, 25.757], [1.61, 3.692, 15.249], [7.864, 10.009, 22.133], [0.903, 8.358, 27.765], [2.655, 3.101, 22.219], [7.845, 1.308, 24.033], [9.213, 3.109, 23.611], [7.889, 8.372, 24.115], [10.371, 4.856, 23.896], [0.903, 1.358, 27.765], [2.625, 6.644, 22.16], [6.153, 4.857, 27.763], [5.15, 4.712, 23.511], [5.352, 10.009, 22.168], [6.712, 9.776, 18.855], [10.103, 7.909, 13.169], [2.021, 2.811, 18.429], [0.622, 6.277, 15.189], [2.461, 4.375, 18.777], [1.947, 0.916, 16.087], [10.391, 1.367, 23.951], [9.685, 6.639, 14.157], [8.008, 5.561, 17.029], [2.025, 5.137, 15.986], [1.7, 4.766, 20.307], [3.79, 6.517, 19.661], [10.446, 0.502, 14.16], [6.444, 0.616, 20.073], [4.438, 1.986, 13.067], [7.476, 7.132, 16.779], [0.35, 0.403, 15.999], [6.38, 8.249, 20.218], [5.919, 7.568, 15.536], [9.461, 1.802, 16.573], [1.171, 5.289, 17.621], [4.469, 1.5, 18.617], [4.127, 3.345, 14.013], [9.766, 3.318, 18.792], [3.826, 8.531, 13.354], [2.494, 10.088, 22.29], [5.358, 6.674, 21.948], [0.343, 0.035, 19.951], [6.424, 5.077, 20.23], [8.928, 1.946, 18.32], [4.332, 4.001, 19.195], [9.996, 5.148, 12.932], [1.581, 1.177, 20.362], [0.953, 8.874, 20.17], [0.157, 6.566, 22.062], [7.92, 8.182, 18.143], [4.188, 7.849, 15.048], [6.103, 5.24, 12.226], [5.493, 6.584, 19.768], [3.483, 4.804, 16.998], [7.702, 3.104, 22.171], [5.46, 2.581, 19.412], [0.125, 0.418, 18.178], [7.829, 6.193, 13.844], [9.1, 0.942, 19.947], [5.304, 9.53, 17.987], [3.426, 8.803, 16.172], [8.752, 7.642, 15.56]]}, "structure_after_r2SCAN": {"cell_angstrom": [10.5, 10.5, 33.0], "elements": "O Si O Si O O O O O O Si O Si O O O O Si O Si O O O Si O O Si O O O O Si Si Si O O Si O Si O O O O O O O Si Si Si O Si O Si Si O Si O O O O Si O Si Si O O O O O O Si O O Hf O O Hf Hf Hf Hf O Hf O O Hf O Hf Hf Hf Hf O Hf O O O Hf O O Hf Hf O O O O O O O O O O O Hf Hf O O O O O Hf O Hf Hf O Hf Hf O O O Hf O O O O O O O Hf O O O O O O O Mo O O O Mo O O Mo O Mo O O O O Mo Mo Mo O O O O O O O O O O Mo O Mo O O O O O O Mo O Mo O O Mo O O O O O O", "tags": "011100111010010010100100011001100000111000110001110100000111101111111011211212222112122221111221122112222122121211212221211211122221121111121211111111111111111111111111111111111111111111111111", "positions_angstrom": [[3.092, 1.121, 7.601], [0.974, 9.195, 10.588], [5.349, 5.886, 9.737], [6.162, 8.81, 11.026], [2.183, 6.984, 5.809], [3.866, 6.94, 7.85], [1.702, 2.134, 9.727], [10.361, 8.216, 9.91], [0.618, 8.756, 16.025], [9.058, 6.115, 8.519], [3.46, 7.821, 12.06], [5.565, 9.463, 7.442], [1.804, 0.98, 8.566], [0.276, 5.697, 10.43], [3.583, 2.873, 5.787], [0.832, 9.074, 6.448], [0.068, 10.014, 11.621], [8.568, 6.41, 7.008], [1.76, 10.091, 9.468], [7.041, 9.083, 8.004], [3.903, 4.361, 8.084], [8.384, 5.973, 11.209], [1.005, 6.893, 8.121], [4.42, 4.039, 6.569], [9.868, 6.897, 6.119], [6.955, 7.923, 12.113], [7.235, 1.07, 11.698], [9.535, 0.22, 5.44], [8.294, 2.97, 8.069], [0.402, 1.93, 12.159], [4.627, 8.274, 11.019], [8.001, 0.454, 5.973], [0.483, 0.132, 6.175], [3.167, 1.306, 5.995], [6.786, 10.088, 5.235], [8.024, 4.979, 6.386], [2.964, 4.968, 11.371], [9.27, 3.591, 10.588], [9.663, 4.979, 11.348], [7.524, 7.674, 7.25], [7.779, 2.079, 5.794], [0.487, 0.898, 7.621], [6.906, 8.809, 9.584], [1.82, 3.921, 11.724], [7.997, 10.326, 7.502], [5.934, 3.531, 6.776], [3.774, 6.914, 6.206], [8.073, 2.968, 9.683], [1.73, 2.335, 11.355], [2.092, 8.419, 11.481], [7.532, 3.424, 6.718], [4.285, 3.992, 11.163], [3.947, 5.738, 8.957], [5.308, 9.598, 5.845], [4.627, 8.132, 5.494], [0.841, 7.464, 6.597], [4.285, 0.281, 5.428], [7.794, 1.466, 10.222], [6.212, 10.326, 11.568], [8.506, 0.805, 12.643], [10.116, 0.62, 12.691], [4.343, 5.45, 5.742], [10.387, 6.731, 9.266], [5.708, 4.704, 10.795], [4.656, 0.764, 14.173], [3.242, 6.219, 12.35], [3.046, 1.573, 11.961], [2.723, 5.72, 9.96], [6.267, 2.234, 12.319], [1.712, 0.873, 5.363], [7.348, 6.389, 12.368], [6.719, 3.776, 10.007], [3.873, 2.257, 25.865], [6.682, 7.517, 22.596], [7.787, -0.634, 17.902], [9.074, 7.503, 27.819], [1.478, 7.437, 22.388], [10.371, 2.252, 27.448], [2.459, 7.504, 26.347], [5.123, 2.252, 27.449], [6.594, 9.252, 26.057], [6.708, 0.35, 22.414], [5.4, 1.801, 21.394], [9.123, 5.751, 25.862], [9.336, 9.302, 23.727], [9.073, 0.505, 27.819], [10.37, 5.752, 27.447], [10.372, 9.251, 27.448], [7.708, 0.502, 26.344], [1.408, 4.007, 22.512], [5.244, 7.414, 24.04], [4.044, 2.235, 23.793], [2.74, 0.512, 24.235], [9.123, 9.251, 25.862], [3.825, 7.505, 27.823], [6.849, 4.082, 22.412], [5.252, 0.622, 23.808], [3.824, 4.009, 27.823], [2.458, 4.005, 26.348], [4.075, 5.743, 23.707], [10.527, 7.61, 23.796], [1.015, 4.003, 27.87], [3.824, 0.505, 27.822], [9.074, 4.004, 27.82], [1.346, 5.754, 26.058], [7.976, 5.775, 22.296], [9.124, 2.253, 25.861], [6.267, 7.502, 27.867], [7.978, 4.021, 24.173], [6.596, 2.252, 26.059], [0.22, 2.27, 22.22], [5.122, 9.252, 27.448], [1.459, 0.598, 22.597], [7.134, 1.836, 18.672], [6.266, 0.502, 27.87], [6.005, 5.933, 18.155], [1.345, 2.253, 26.06], [1.345, 9.254, 26.059], [7.709, 4.002, 26.344], [10.553, 9.562, 21.968], [2.458, 0.504, 26.348], [9.405, 5.78, 23.728], [2.72, 7.452, 24.171], [7.708, 7.503, 26.344], [4.058, 9.212, 23.749], [2.726, 4.037, 24.195], [3.258, 6.066, 15.266], [3.873, 9.254, 25.864], [5.122, 5.752, 27.448], [6.594, 5.752, 26.057], [3.874, 5.755, 25.863], [1.636, 3.306, 15.14], [7.952, 9.171, 22.249], [1.016, 7.503, 27.871], [2.743, 2.254, 22.312], [7.956, 0.462, 24.139], [9.322, 2.257, 23.719], [8.005, 7.515, 24.216], [10.48, 4.009, 23.999], [1.016, 0.502, 27.872], [2.725, 5.802, 22.249], [6.266, 4.001, 27.87], [5.245, 3.868, 23.61], [5.449, 9.168, 22.301], [6.82, 8.981, 19.084], [10.346, 7.704, 13.403], [2.001, 2.086, 18.434], [0.613, 5.799, 15.339], [2.507, 3.623, 18.809], [1.983, 0.569, 16.173], [10.503, 0.506, 24.044], [9.796, 6.389, 14.269], [8.107, 4.94, 16.911], [2.095, 4.627, 16.06], [1.804, 3.944, 20.371], [3.9, 5.734, 19.741], [10.487, 0.282, 14.212], [6.537, -0.161, 20.253], [4.524, 2.019, 13.069], [7.552, 6.522, 16.909], [0.439, -0.062, 16.019], [6.506, 7.418, 20.367], [5.975, 7.103, 15.711], [9.44, 1.117, 16.698], [1.236, 4.628, 17.698], [4.481, 0.639, 18.901], [4.178, 3.403, 13.97], [9.728, 2.516, 18.974], [3.964, 8.312, 13.55], [2.595, 9.238, 22.38], [5.453, 5.836, 22.029], [0.445, -0.781, 19.997], [6.46, 4.209, 20.322], [8.949, 1.126, 18.461], [4.361, 3.196, 19.196], [10.061, 4.995, 12.924], [1.68, 0.353, 20.429], [1.044, 8.066, 20.217], [0.252, 5.72, 22.163], [8.085, 7.4, 18.352], [4.274, 7.521, 15.222], [6.104, 5.383, 12.193], [5.597, 5.759, 19.89], [3.526, 4.089, 16.976], [7.806, 2.252, 22.276], [5.485, 1.792, 19.573], [0.177, -0.32, 18.22], [7.932, 6.115, 13.82], [9.2, 0.098, 20.058], [5.394, 8.738, 18.248], [3.64, 8.572, 16.332], [8.811, 7.218, 15.742]]}, "run_times": ["melt and quench of 2 cells with the learned potential PET-MAD, 64 runs (192 atoms): 2,609 to 7,186 s each on 4 vCPUs (AMD EPYC, Intel Xeon).", "r²SCAN relaxation, 127 runs (192 atoms): 134 to 1,825 s each on 16 vCPUs (AMD EPYC, Intel Xeon).", "HSE06 single point, 4 runs (192 atoms): 673 to 874 s each on 16 vCPUs (AMD EPYC)."]}